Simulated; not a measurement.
{"formula": "BaSrLaNbO6", "space_group": "P222", "property": "phonon spectrum", "method": {"name": "harmonic phonons by finite displacements in r²SCAN", "program": "Our DFT code for the forces and phonopy 4.13 for the interpolation, with our own scripts for the force constants and sums", "known_error": "In our tests of r²SCAN, 11 of 136 crystals with a measured structure had an imaginary mode, and in 7 crystals whose lowest mode was at 20i to 73i cm⁻¹, VASP's lay within 9 cm⁻¹ of it."}, "notes": ["The force constants are from frozen waves at 8 distinct wavevectors, on a superlattice that is at least 17 Å across.", "The LO–TO splitting is from Born charges and ε∞ found by perturbation theory in our DFT code with r²SCAN.", "The zone's boundary is listed only where a wave doubles the cell.", "The dispersion's lines are in the reciprocal axes of the conventional cell, and run from Γ up to the wave that doubles the primitive cell. A point with * is interpolated, which is least sure for the lowest branches, and can make a real mode imaginary. At ζ = 0 the longitudinal modes have their shift for that direction. Only the lowest and the highest modes are listed, and … stands for the rest.", "A negative frequency is an imaginary one.", "Wavevectors q are in the reciprocal axes of the conventional cell.", "The remaining notes are on the crystal's structure and ground state.", "In a wide-gap oxide of Ti, V, Nb, Ta, Mo or W, the gap in r²SCAN is typically 0 to 15% below the measured edge of absorption, by our tests."], "caution": "Some of these results are doubtful; see the notes after them.", "structure": {"cell": {"a": 8.595, "b": 8.589, "c": 8.534}, "sites": [["Ba", "1a", 0, 0, 0], ["Ba", "1b", 0.5, 0, 0], ["Ba", "1c", 0, 0.5, 0], ["Ba", "1g", 0, 0.5, 0.5], ["Sr", "1d", 0, 0, 0.5], ["Sr", "1e", 0.5, 0.5, 0], ["Sr", "1f", 0.5, 0, 0.5], ["Sr", "1h", 0.5, 0.5, 0.5], ["La", "4u", 0.2519, 0.251, 0.2507], ["Nb", "4u", 0.2533, 0.2488, 0.745], ["O", "4u", 0.0241, 0.2713, 0.7851], ["O", "4u", 0.2036, 0.207, 0.5208], ["O", "4u", 0.2406, 0.022, 0.7927], ["O", "4u", 0.2738, 0.4775, 0.7006], ["O", "4u", 0.2968, 0.2905, 0.9741], ["O", "4u", 0.4795, 0.2244, 0.6972]], "relaxed_in": "r²SCAN", "starting_structure": "a calculated one from the Materials Project"}, "values": {"has_imaginary_modes": true, "most_imaginary_frequency_cm-1": -87, "most_imaginary_at": "Γ", "highest_frequency_cm-1": 765, "optical_frequencies_at_gamma_cm-1": [-87, -68, -66, -28, -10, 11, 30, 41, 41, 49, 62, 70, 76, 76, 77, 81, 87, 88, 88, 88, 96, 96, 98, 100, 101, 104, 104, 105, 109, 110, 111, 112, 112, 120, 123, 130, 134, 136, 138, 140, 141, 143, 144, 147, 148, 158, 158, 158, 163, 167, 169, 170, 190, 190, 192, 195, 211, 212, 213, 221, 225, 227, 228, 231, 250, 251, 254, 254, 292, 297, 297, 298, 318, 319, 322, 324, 332, 337, 337, 339, 344, 353, 359, 369, 380, 387, 388, 390, 392, 406, 411, 418, 433, 435, 436, 442, 445, 448, 452, 456, 457, 460, 461, 471, 476, 498, 500, 500, 504, 509, 651, 662, 665, 748, 749, 753, 765], "frequencies_at_zone_boundary_cm-1": {"q = (0, 1/2, 0)": [-69, -60, -54, -23, 27, 30, 38, 47, 50, 54, 54, 56, 57, 60, 64, 70, 72, 72, 75, 76, 88, 90, 92, 94, 94, 97, 98, 98, 103, 104, 106, 110, 112, 116, 119, 125, 126, 130, 131, 136, 137, 139, 143, 145, 146, 147, 156, 158, 161, 165, 166, 167, 180, 183, 189, 197, 199, 205, 212, 213, 216, 218, 221, 225, 225, 229, 233, 237, 253, 256, 271, 275, 297, 302, 303, 304, 324, 324, 330, 332, 336, 337, 340, 344, 364, 365, 379, 382, 382, 383, 399, 401, 408, 416, 419, 420, 439, 441, 448, 453, 453, 455, 458, 460, 479, 482, 488, 492, 494, 495, 500, 506, 670, 671, 673, 681, 746, 747, 755, 756], "q = (1/2, 1/2, 0)": [-64, -52, -52, -28, -22, 5, 25, 31, 47, 53, 53, 53, 56, 64, 66, 69, 71, 72, 72, 75, 84, 87, 92, 94, 94, 94, 102, 106, 109, 109, 113, 114, 115, 122, 125, 127, 128, 131, 136, 136, 138, 140, 144, 144, 158, 160, 164, 167, 167, 171, 172, 174, 182, 188, 194, 199, 201, 203, 206, 209, 212, 221, 223, 225, 226, 227, 234, 235, 260, 267, 274, 274, 291, 297, 300, 302, 319, 320, 323, 324, 337, 338, 340, 348, 364, 368, 374, 375, 381, 388, 403, 407, 407, 414, 417, 420, 437, 438, 449, 458, 469, 469, 474, 475, 484, 485, 489, 490, 491, 497, 497, 500, 681, 682, 689, 690, 747, 748, 748, 749], "q = (0, 0, 1/2)": [-63, -56, -55, -22, 19, 22, 31, 32, 39, 47, 50, 57, 63, 66, 67, 67, 68, 76, 77, 83, 88, 91, 93, 95, 97, 98, 99, 105, 106, 107, 108, 110, 111, 112, 113, 123, 127, 130, 133, 133, 134, 137, 145, 146, 153, 154, 158, 159, 164, 167, 169, 170, 177, 178, 182, 182, 192, 195, 200, 202, 209, 213, 219, 225, 234, 234, 238, 241, 260, 260, 281, 288, 299, 303, 310, 310, 318, 320, 325, 326, 342, 343, 344, 353, 362, 364, 379, 380, 384, 387, 397, 398, 402, 412, 418, 429, 450, 450, 450, 452, 457, 458, 459, 463, 465, 469, 482, 489, 492, 501, 503, 505, 642, 670, 674, 677, 746, 747, 757, 761], "q = (1/2, 0, 0)": [-62, -53, -48, -39, -30, 29, 38, 45, 50, 51, 58, 60, 62, 62, 64, 72, 79, 79, 80, 81, 84, 84, 85, 92, 94, 97, 97, 102, 104, 106, 106, 111, 112, 112, 115, 123, 126, 128, 128, 132, 138, 138, 143, 145, 146, 149, 156, 159, 160, 166, 166, 171, 184, 185, 185, 185, 201, 203, 204, 208, 213, 215, 220, 225, 226, 226, 240, 244, 260, 262, 272, 278, 298, 301, 304, 306, 321, 324, 324, 326, 343, 343, 345, 346, 354, 364, 381, 382, 384, 388, 396, 397, 408, 415, 421, 422, 441, 441, 449, 454, 455, 457, 459, 460, 472, 478, 485, 491, 494, 495, 501, 508, 662, 670, 671, 685, 746, 747, 755, 757], "q = (1/2, 1/2, 1/2)": [-60, -60, -47, -46, -34, -20, 12, 13, 31, 38, 52, 56, 59, 63, 65, 66, 70, 73, 75, 76, 78, 80, 82, 84, 85, 91, 102, 103, 104, 111, 113, 114, 120, 123, 123, 127, 137, 138, 139, 153, 156, 156, 161, 163, 166, 168, 170, 172, 173, 174, 175, 177, 180, 181, 187, 187, 191, 193, 207, 212, 216, 220, 220, 221, 230, 230, 233, 235, 254, 272, 287, 290, 290, 293, 296, 305, 310, 310, 325, 329, 332, 333, 334, 355, 360, 374, 375, 376, 377, 384, 398, 404, 407, 411, 414, 422, 454, 458, 460, 465, 470, 473, 475, 476, 482, 486, 487, 490, 491, 493, 495, 496, 691, 693, 694, 695, 746, 747, 748, 748], "q = (0, 1/2, 1/2)": [-57, -50, -44, -38, 20, 23, 37, 43, 46, 51, 57, 60, 61, 63, 65, 68, 70, 70, 73, 75, 80, 80, 80, 84, 93, 96, 100, 104, 104, 111, 114, 115, 116, 122, 123, 123, 129, 131, 140, 141, 143, 144, 147, 151, 157, 158, 159, 164, 167, 168, 169, 169, 178, 189, 193, 194, 198, 200, 211, 213, 218, 218, 219, 223, 230, 235, 237, 239, 268, 268, 270, 272, 292, 292, 301, 304, 308, 314, 324, 335, 336, 337, 352, 354, 359, 366, 375, 376, 384, 385, 399, 408, 409, 409, 413, 423, 448, 451, 453, 457, 462, 464, 465, 473, 484, 487, 487, 488, 491, 491, 498, 502, 672, 679, 685, 685, 749, 749, 750, 752], "q = (1/2, 0, 1/2)": [-55, -51, -47, -19, 25, 29, 33, 41, 42, 47, 47, 53, 54, 58, 58, 64, 66, 70, 71, 75, 78, 83, 87, 88, 94, 95, 101, 104, 107, 109, 110, 114, 124, 125, 129, 131, 131, 134, 134, 140, 144, 146, 148, 153, 158, 159, 161, 164, 165, 166, 168, 170, 173, 176, 193, 198, 202, 205, 205, 209, 212, 216, 217, 223, 230, 236, 236, 240, 272, 273, 274, 275, 294, 296, 299, 300, 315, 318, 319, 323, 337, 339, 347, 359, 362, 366, 372, 380, 381, 381, 400, 408, 410, 410, 416, 422, 451, 453, 456, 456, 460, 465, 470, 470, 478, 483, 488, 489, 489, 491, 498, 505, 669, 676, 682, 689, 748, 750, 751, 753]}, "dispersion_cm-1": {"(ζ, 0, 0)": {"ζ = 0": [-87, -68, -55, -28, 0, 0, 0, 11, 19, 30, 41, 41, 56, 62, 70, 76, 76, 77, "…", 681, 748, 749, 753, 765], "ζ = 1/4*": [-77, -63, -51, -29, -22, 18, 26, 34, 37, 42, 55, 55, 58, 60, 71, "…", 683, 747, 751, 751, 763], "ζ = 1/2": [-62, -53, -48, -39, -30, 29, 38, 45, 50, 51, 58, 60, 62, 62, 64, "…", 685, 746, 747, 755, 757]}, "(0, ζ, 0)": {"ζ = 0": [-87, -68, -66, -10, 0, 0, 0, 11, 30, 34, 41, 47, 49, 62, 70, 76, 76, "…", 678, 748, 749, 753, 765], "ζ = 1/4*": [-78, -68, -59, -34, 14, 29, 31, 35, 39, 50, 51, 56, 57, 62, 68, "…", 680, 747, 750, 751, 762], "ζ = 1/2": [-69, -60, -54, -23, 27, 30, 38, 47, 50, 54, 54, 56, 57, 59, 64, "…", 681, 746, 747, 755, 756]}, "(0, 0, ζ)": {"ζ = 0": [-86, -66, -51, -28, -10, 0, 0, 0, 15, 30, 41, 49, 50, 62, 73, 76, 77, "…", 673, 748, 749, 753, 765], "ζ = 1/4*": [-78, -64, -46, -27, 5, 20, 25, 30, 36, 43, 49, 53, 56, 61, 69, "…", 675, 748, 748, 755, 764], "ζ = 1/2": [-63, -56, -55, -22, 19, 22, 31, 32, 39, 47, 50, 57, 63, 66, 67, "…", 677, 746, 747, 757, 761]}}, "density_of_states": {"bin_width_cm-1": 40, "percent_of_modes": [3, 9, 12, 11, 8, 9, 3, 5, 6, 6, 4, 8, 5, 0, 0, 0, 2, 1, 3, 0], "percent_imaginary": 3.9}, "mean_frequency_cm-1": null, "zero_point_energy_meV_per_atom": null, "vibrational_entropy_J_per_K_mol_atoms": null, "isochoric_heat_capacity_J_per_K_mol_atoms": null}, "ground_state": {"method": "r²SCAN", "program": "our DFT code", "energy_above_hull_meV_per_atom": 38, "magnetic_order": "none"}, "notes_on_the_results": {"notes": ["There are imaginary modes at 8 of the 8 wavevectors that were calculated. The lowest calculated mode is 87i cm⁻¹ at Γ. It has 68% of its kinetic energy on O, 20% on Sr and 12% on Ba. O moves furthest. So the crystal would distort at 0 K, unless zero-point motion prevents it. Heat can make such a structure stable, which harmonic phonons can't show.", "The optical frequencies at Γ are without the shift of the longitudinal modes, which takes none above the highest.", "The sums over the modes don't count as values, since they need every mode to be real. With every imaginary mode, which is 3.9% of all, taken as a real one of the same size, the sums over the zone give a mean frequency of 262 cm⁻¹, a zero-point energy of 48.7 meV per atom, and at 298 K an entropy of 28.9 and a heat capacity of 21.1 J/(K·mol of atoms). The lowest gap in the spectrum runs from 509 to 637 cm⁻¹."]}, "run_times": {"this_property": ["Our DFT code, r²SCAN single point (40 atoms, 16 k-points): 65 s on 4 vCPUs (Intel Xeon).", "Our DFT code, r²SCAN single point, 280 runs: from 13 s (40 atoms, 16 k-points) to 2.1 min (80 atoms, 2×2×2 k-mesh) on 16 vCPUs (Intel Xeon), summing to 3.0 h.", "Our DFT code, r²SCAN DFPT permittivity and Born charges with their ground state (40 atoms, 3×3×3 k-mesh, further k-points of its own for the field's response): 2.2 min on 16 vCPUs (Intel Xeon).", "phonopy, phonon spectrum and thermal properties from given force constants (40 atoms): 8 s on 4 vCPUs (AMD EPYC).", "phonopy, phonon density of states from given force constants (40 atoms): 2 s on 4 vCPUs (AMD EPYC).", "phonopy, phonon dispersion from given force constants (40 atoms): 2 s on 4 vCPUs (AMD EPYC).", "Together these used 49 vCPU-hours."]}}